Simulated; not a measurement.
{"fragment": "Co(acac)2", "formula": "CoC10H14O4", "covered_by": "Si*, 24 in the cell, or 16.1 a nm²", "abbreviations": {"acac": "acetylacetonate, C5H7O2"}, "face": "CoSi₂(111)", "about": "Part of a network of reactions for the thermal atomic layer deposition of CoSi2 on itself. The slab was cut from the crystal at rev-vdW-DF2's lattice (a = 5.349 Å), and is 10.7 Å thick, with its lowest 50% of atoms held and Si outermost. In rev-vdW-DF2 it had the lowest surface energy of 18 endings of 9 low-index faces that aren't polar, each in its smallest cell, at chemical potentials midway between those of the film's equilibria with its two neighbouring solids. In rev-vdW-DF2's tests of this slab with Cl, CO and an adatom, a finer k-mesh than the energies' moved an energy of adsorption by up to 0.02 eV (1.6%), a wider cell (where the site was the same) by 0.01 eV (1.2%), and more held layers by 0.09 eV (7.5%), where the percentages are of those energies' mean size.", "method": "Plane-wave PAW DFT in our DFT code. rev-vdW-DF2 made the structures and vibrations, from starts that learned potentials proposed, and r²SCAN+rVV10, optB88-vdW and RPBE are single points on those structures. optB88-vdW is close kin to rev-vdW-DF2, so their agreement shows little. RPBE has no dispersion, so it binds large fragments too weakly, to the slab and to each other. A star marks what is adsorbed. Energies are electronic, with no zero-point energy unless they say so. PET-MAD ran with D3 dispersion. The slab is Co48Si96, with its lowest 72 atoms held, in a cell of 1.49 nm² by 32.5 Å, with a dipole correction. Its k-mesh is 2×2 shifted for structures and 3×3 shifted for energies, which are extrapolated from a Gaussian smearing of 0.2 eV. Each energy had a search for lower electronic states. rev-vdW-DF2's also tested for a magnet, and the other methods have spin only where it found one. In a bond or a structure the slab's atoms are marked (s) and the layer's (l), and z is from the slab's highest atom under the layer alone. Atoms count as bonded within 1.22 times the sum of their covalent radii plus 0.1 Å, and hollows of different stacking aren't told apart. Wavenumbers are with the slab held still, so by the reduced mass the stretch of a bond to one of its atoms is too low, by up to about half where that atom is much the lighter. The layer is held still too, so the stretch of a heavy atom's bond to one of its light atoms can be several times too low. The layer serves as the surface. Its atoms stay near their places in the lowest arrangement found in which all touch the slab, and none of the slab's moves by over about 1.8 Å. Each energy is taken against that layer alone. Whatever the equation names is added to the whole layer. Whether such a layer would form, or last at a process's temperature, isn't tested here.", "the_layer_alone_in_rev-vdW-DF2": {"copies_by_their_bonds": {"Si to 1 Si": 12, "Si to 1 Co and 3 Si": 12}, "contacts_of_bonding_length_between_copies": {"Si–Si": 36}}, "known_errors": ["Against 9 binding energies of H, O and small molecules on Ru, Rh and Ir, derived from measurements, the mean absolute error was 0.33 eV (29% of the mean size) in rev-vdW-DF2, 0.49 (43%) in r²SCAN+rVV10, 0.33 (29%) in optB88-vdW and 0.29 (25%) in RPBE. In rev-vdW-DF2, all of them were too strong. RPBE's error is mostly that of NH₃ and two alkanes, which it binds too weakly or not at all. In rev-vdW-DF2, 7 differences between them of over 0.2 eV (0.61 on average) were 25% off, and 100% had the right sign. So rev-vdW-DF2 missed our pass mark (0.2 eV and 25%, with differences under 50% off and 85% right in sign). Trends between faces are barely tested. No measured case had a halogen, a precursor or a large ligand, or was on Mo or a compound.", "In all 26 whole reactions that were checked against tabulated enthalpies (of metal halides, carbonyls and RuO₄), all four methods put the way from the gaseous precursor to the film too far uphill, by a mean 1.6 to 1.9 eV a molecule (47% to 57% of the mean size). Their spread doesn't show this error, and how it's shared among the steps is unknown.", "That check is of clean faces. Among spectators only two values were checked, water's binding among O on Ru and CO's barrier to burning among O on Rh (with 0.44 of a layer, against the measured 0.5), and the mean absolute error was 0.18 eV (20% of the mean size) in rev-vdW-DF2, 0.33 (37%) in r²SCAN+rVV10, 0.18 (21%) in optB88-vdW and 0.27 (30%) in RPBE. These are too few for a pass.", "A lower arrangement may exist. A fragment that is no step's reactant has seldom had such a start.", "Of 161 random states and tops on covered faces, a search twice as long from another seed found one lower by over 0.1 eV for 29 (18%), by 1.12 eV at most, and only a higher one for 25. It found one for 1 of the 2 that had none.", "In 14 random cases with no spin in the narrower cells, VASP's r²SCAN+rVV10 gave the saddles' heights over their two ends within 0.008 eV of this program's on average (1.0% of their mean size), and 0.04 eV at worst."], "search": "The learned potential PET-MAD relaxed 112 starts, and then 96 changes to the lowest. The starts brought the free molecule down onto the layer, and as that could bond its centre to the surface, 72 more were docked. Another learned potential relaxed the lowest again, with more starts. DFT relaxed 4 of the proposed structures.", "reaction": "Co(acac)2(g) → Co(acac)2*", "its_energy_eV": {"covered": {"r²SCAN+rVV10": -1.91, "optB88-vdW": -2.17, "RPBE": 0.3, "signs": "differ, but only by RPBE's"}, "clean": {"rev-vdW-DF2": -1.98, "r²SCAN+rVV10": -2.17, "optB88-vdW": -1.99, "RPBE": 0.68}}, "rise_from_the_clean_face_eV": {"r²SCAN+rVV10": 0.26, "optB88-vdW": -0.18, "RPBE": -0.38, "signs": "differ"}, "in_rev-vdW-DF2": {"bonded": "Co to 1 Si; O to 1 Si (×2)", "bonded_on_the_clean_face": "Co to 1 Si; C to 1 Si (×2); O to 1 Co and 1 Si", "bonds_to_the_slab_Å": {"Co1–Si(l)": [2.28], "O7–Si(l)": [1.76], "O15–Si(l)": [1.66]}, "own_bonds_Å": {"Co1–C6": 2.23, "C2–C6": 1.48, "Co1–O7": 2.02, "C6–O7": 1.38, "Co1–C8": 2.13, "C6–C8": 1.38, "Co1–C10": 2.01, "C8–C10": 1.47, "C10–C11": 1.51, "C10–O15": 1.42, "C16–C20": 1.5, "Co1–O21": 1.97, "C20–O21": 1.28, "C20–C22": 1.41, "C22–C24": 1.4, "C24–C25": 1.5, "Co1–O29": 1.86, "C24–O29": 1.29}, "bader_charge_e": -1.48, "bader_charges_e": {"Co1": 0.76, "C2": 0.04, "C6": 0.46, "O7": -1.32, "C8": -0.06, "C10": 0.38, "C11": 0.03, "O15": -1.34, "C16": 0.0, "C20": 0.76, "O21": -1.13, "C22": -0.06, "C24": 0.71, "C25": 0.01, "O29": -1.07}, "work_function_eV": {"the_layer_alone": 5.13, "with_it": 3.97}, "structure_Å": "Co1 0.00 0.00 4.69; C2 2.26 2.17 6.11; H3 1.47 2.92 5.94; H4 2.39 2.00 7.18; H5 3.19 2.58 5.69; C6 1.90 0.91 5.41; O7 1.63 1.03 4.06; C8 1.70 -0.35 5.92; H9 1.70 -0.47 7.01; C10 1.35 -1.46 5.02; C11 0.90 -2.75 5.67; H12 1.79 -3.31 6.00; H13 0.34 -3.37 4.96; H14 0.25 -2.55 6.53; O15 2.36 -1.72 4.07; C16 -2.45 3.28 5.87; H17 -3.22 3.34 6.65; H18 -1.60 3.93 6.12; H19 -2.89 3.68 4.93; C20 -1.99 1.87 5.64; O21 -0.86 1.73 5.05; C22 -2.80 0.80 6.05; H23 -3.76 1.04 6.50; C24 -2.43 -0.55 5.99; C25 -3.37 -1.62 6.49; H26 -3.79 -2.15 5.62; H27 -4.19 -1.20 7.07; H28 -2.81 -2.35 7.09; O29 -1.32 -1.01 5.53; Si(l) -0.92 -0.40 2.65; Si(l) 2.21 1.46 2.46; Si(l) 2.27 -2.22 2.48"}, "notes": ["Each method takes the free molecule at its own lowest spin, with 1 unpaired electron in rev-vdW-DF2, but 3 in r²SCAN+rVV10. On the surface they all began from rev-vdW-DF2's spin, so one that favours another may bind it too weakly, by up to several tenths of an eV."], "run_times": ["a search for a fragment's layers with the learned potential PET-MAD (179 atoms): 16,302 s on 16 vCPUs (Intel Xeon).", "anneals by molecular dynamics, and relaxations with a learned potential, and not DFT (168 atoms): 153 s on one shared H100.", "relaxations with a learned potential, and not DFT, 2 runs (168 to 197 atoms): 1 to 74 s each on one shared H100.", "rev-vdW-DF2 relaxation of a slab in our DFT code, 6 runs (168 to 197 atoms): 102 to 2,510 s each on 16 vCPUs (AMD EPYC, Intel Xeon).", "rev-vdW-DF2 single point on a slab in our DFT code, with a search for lower electronic states, 3 runs (168 atoms): 45 to 819 s each on 16 vCPUs (AMD EPYC, Intel Xeon).", "a search for a fragment's poses with the learned potential PET-MAD (197 atoms): 5,212 s on 16 vCPUs (Intel Xeon).", "r²SCAN+rVV10 single point on a slab in our DFT code, with a search for lower electronic states, 2 runs (168 to 197 atoms): 459 to 731 s each on 16 vCPUs (AMD EPYC, Intel Xeon).", "optB88-vdW single point on a slab in our DFT code, with a search for lower electronic states, 2 runs (168 to 197 atoms): 122 to 291 s each on 16 vCPUs (AMD EPYC, Intel Xeon).", "RPBE single point on a slab in our DFT code, with a search for lower electronic states, 2 runs (168 to 197 atoms): 120 to 163 s each on 16 vCPUs (AMD EPYC).", "a run of our DFT code that needed more memory (197 atoms): 580 s on 16 vCPUs (Intel Xeon).", "rev-vdW-DF2 single point on a slab in our DFT code, with a search for lower electronic states (197 atoms): 533 s on 32 vCPUs (AMD EPYC).", "rev-vdW-DF2 force constants of an adsorbate by finite differences in our DFT code, 5 runs (197 atoms): 1,834 to 2,387 s each on 16 vCPUs (AMD EPYC, Intel Xeon)."]}